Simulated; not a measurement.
{"fragment": "Ta(NH)Br2", "formula": "TaHNBr2", "face": "ε-TaN(10-11)", "about": "Part of a network of reactions for the thermal atomic layer deposition of TaN on itself. The slab was cut from the crystal at rev-vdW-DF2's lattice (a = 5.210, c = 2.913 Å), and is 9.2 Å thick, with its lowest 58% of atoms held and N outermost. In rev-vdW-DF2 it had the lowest surface energy of 12 endings with the film's own formula, of 4 low-index faces that aren't polar, each in its smallest cell. In rev-vdW-DF2's tests of this slab with Cl, CO and an adatom, a finer k-mesh than the energies' moved an energy of adsorption by up to 0.02 eV (0.7%), a wider cell (where the site was the same) by 0.006 eV (0.3%), and more held layers by 0.03 eV (1.1%), where the percentages are of those energies' mean size. Vibrations are taken on a rigid slab, so by the reduced mass the stretch of a bond to one of its N, other than H's, can be a quarter or more too low. The film is taken to be this form of the crystal, though it may grow in another, or be amorphous.", "method": "Plane-wave PAW DFT. rev-vdW-DF2 made the structures and vibrations, from starts that learned potentials proposed, and r²SCAN+rVV10, optB88-vdW and RPBE are single points on those structures. optB88-vdW is close kin to rev-vdW-DF2, so their agreement shows little, and RPBE has no dispersion, so it binds large fragments too weakly. A star marks what is adsorbed. Each fragment is alone in its cell on a clean face, where a film that grows is crowded and rough. Energies are electronic, with no zero-point energy unless they say so. The slab is Ta48N48, with its lowest 56 atoms held, in a cell of 1.12 nm² by 25 Å, with a dipole correction. Its k-mesh is 2×2 shifted for structures and 3×3 shifted for energies, which are extrapolated from a Gaussian smearing of 0.2 eV. Each energy had a search for lower electronic states. rev-vdW-DF2's also tested for a magnet, and the other methods have spin only where it found one. Free molecules and solids were relaxed in rev-vdW-DF2 too, in cells and meshes of their own, and each method has one cutoff for them and the slab. Atoms count as bonded within 1.22 times the sum of their covalent radii plus 0.1 Å, and hollows of different stacking aren't told apart. Wavenumbers are with the slab held still, so by the reduced mass the stretch of a bond to one of its atoms is too low, by up to about half where that atom is much the lighter.", "search": "The learned potential PET-MAD relaxed 112 starts, which were made by docking it at random sites. It then tried 64 changes to the lowest. Another learned potential relaxed 144 more starts. DFT relaxed 5 of the proposed structures.", "known_errors": ["Against 9 binding energies of H, O and small molecules on Ru, Rh and Ir, derived from measurements, the mean absolute error was 0.33 eV (29% of the mean size) in rev-vdW-DF2, 0.49 (43%) in r²SCAN+rVV10, 0.33 (29%) in optB88-vdW and 0.29 (25%) in RPBE. In rev-vdW-DF2, all of them were too strong. RPBE's error is mostly that of NH₃ and two alkanes, which it binds too weakly or not at all. In rev-vdW-DF2, 7 differences between them of over 0.2 eV (0.61 on average) were 25% off, and 100% had the right sign. So rev-vdW-DF2 missed our pass mark (0.2 eV and 25%, with differences under 50% off and 85% right in sign). Trends between faces are barely tested. No measured case had a halogen, a precursor or a large ligand, or was on Mo or a compound.", "In all 26 whole reactions that were checked against tabulated enthalpies (of metal halides, carbonyls and RuO₄), all four methods put the way from the gaseous precursor to the film too far uphill, by a mean 1.6 to 1.9 eV a molecule (47% to 57% of the mean size). Their spread doesn't show this error, and how it's shared among the steps is unknown.", "A random 75 early fragments were searched again, about three times as hard and from another seed. In rev-vdW-DF2 that found a state over 0.1 eV lower (3% of a mean formation energy) in 6 of them, by at most 0.8 eV. The larger ones among them had had about 50 to 65 starts on PET-MAD, where later ones have 112."], "first_starts_that_became_something_else_on_PET-MAD": {"Ta(NH)Br* + Br*": 16}, "formation_energy_eV": {"reaction": "Ta(solid) + 2 HBr(g) + NH3(g) → Ta(NH)Br2* + 2 H2(g)", "rev-vdW-DF2": -5.8, "r²SCAN+rVV10": -6.23, "optB88-vdW": -6.12, "RPBE": -4.58, "range": "1.65 eV, 29% of their mean size (0.43 eV without RPBE)", "signs": "agree"}, "in_rev-vdW-DF2": {"bonded": "Ta to 1 N and 4 Ta; Br to 1 Ta; N to 2 Ta", "bonds_to_the_slab_Å": {"Ta1–N(s)": [2.11], "Ta1–Ta(s)": [2.75, 3.02, 3.31, 3.38], "Br3–Ta(s)": [2.71], "N4–Ta(s)": [2.17, 2.35]}, "own_bonds_Å": {"Ta1–Br2": 2.46, "Ta1–Br3": 2.58, "Ta1–N4": 2.02, "N4–H5": 1.03}, "bader_charge_e": -0.58, "bader_charges_e": {"Ta1": 1.58, "Br2": -0.53, "Br3": -0.56, "N4": -1.45, "H5": 0.37}, "work_function_eV": {"clean": 4.28, "with_it": 4.21}, "d_band_centre_of_the_bonded_atoms_when_clean_eV": 0.9, "largest_move_of_a_slab_atom_Å": 0.17, "wavenumbers_cm-1": "36 40 58 68 107 127 152 195 240 264 462 543 712 802 3291", "poses_and_their_eV_above_it_on_the_structures_mesh": [["Ta to 1 N and 4 Ta; Br to 1 Ta; N to 2 Ta", 0.0], ["Ta to 2 N and 4 Ta; Br to 1 Ta (×2); N to 2 Ta", 0.34], ["Ta to 2 N and 4 Ta; Br to 1 Ta; N to 2 Ta", 0.39]], "structure_Å": "Ta1 0.00 0.00 1.32; Br2 1.82 1.02 2.63; Br3 -1.27 -2.11 2.10; N4 -1.45 1.36 0.92; H5 -2.11 1.68 1.65; Ta(s) 0.79 0.24 -1.31; Ta(s) -2.65 0.24 -0.77; Ta(s) -0.52 2.72 -0.48; Ta(s) -0.56 -2.34 -0.50; N(s) 1.16 -1.30 0.13"}, "run_times": ["a search for a fragment's poses with the learned potential PET-MAD (101 atoms): 458 s on 16 vCPUs (AMD EPYC).", "relaxations with a learned potential, and not DFT (101 atoms): 18 s on one shared H100.", "rev-vdW-DF2 relaxation of a slab, 6 runs (96 to 101 atoms): 72 to 436 s each on 16 vCPUs (AMD EPYC, Intel Xeon).", "rev-vdW-DF2 single point on a slab, with a search for lower electronic states, 3 runs (96 to 101 atoms): 51 to 1,028 s each on 16 vCPUs (Intel Xeon).", "r²SCAN+rVV10 single point on a slab, with a search for lower electronic states, 2 runs (96 to 101 atoms): 350 to 514 s each on 16 vCPUs (Intel Xeon).", "optB88-vdW single point on a slab, with a search for lower electronic states, 2 runs (96 to 101 atoms): 78 to 130 s each on 16 vCPUs (AMD EPYC, Intel Xeon).", "RPBE single point on a slab, with a search for lower electronic states, 2 runs (96 to 101 atoms): 153 to 189 s each on 16 vCPUs (Intel Xeon).", "rev-vdW-DF2 force constants of an adsorbate by finite differences in the DFT code (101 atoms): 861 s on 16 vCPUs (AMD EPYC)."]}